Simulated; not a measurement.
{"formula": "K6Co2O5", "space_group": "P4_2/mnm", "property": "magnetic ground state among collinear orders", "method": {"name": "r²SCAN+U (U = 2.3 eV on Co)", "program": "dft", "known_error": "On oxides and halides with a U in our tests, it told rightly whether a magnet has a net moment or is an antiferromagnet in 158 of 184, missed measured ordered moments by 0.3 μB on average, and gave an order to 10 of 11 that really have none. Its competing phases and elements may have used any of our builds. Put on one zero, their energies agreed within 0.13 meV per atom in nine of ten, but about one magnetic run in fifty ended in another state."}, "notes": ["The moments are spins alone, and a site's is that within a sphere whose radius is about 0.4 of its atom's shortest bond.", "A label such as O2 counts that element's sites, in the structure's order.", "In our tests on oxides, the gap in r²SCAN with a U missed measured ones by 0.5 eV on average, and was about as often too wide as too narrow."], "caution": "Some of these results are doubtful; see the notes after them.", "structure": {"cell": {"a": 6.545, "c": 11.919}, "sites": [["K", "4d", 0, 0.5, 0.25], ["K", "4e", 0, 0, 0.2182], ["K", "4f", 0.3204, 0.3204, 0], ["Co", "4g", 0.2076, 0.7924, 0], ["O", "2a", 0, 0, 0], ["O", "8j", 0.2094, 0.2094, 0.3617]], "relaxed_in": "r²SCAN+U (U = 2.3 eV on Co)", "starting_structure": "a measured one from the Crystallography Open Database"}, "values": {"magnetic_order": "antiferromagnetic", "kind_of_order_is_decided_in_this_method": true, "net_moment_μB_per_formula_unit": 0.0, "site_moments_μB": {"Co": [2.34, -2.34], "O2": [0.15, -0.15]}, "list_of_orders": [{"order": "the ground state's order (spins opposed in all of the Co–Co pairs at 3.87 Å and all at 4.70 Å)", "energy_meV_per_magnetic_atom": -53}, {"order": "spins opposed in all of the Co–Co pairs at 3.87 Å and half at 4.70 Å", "energy_meV_per_magnetic_atom": -51}, {"order": "spins opposed in all of the Co–Co pairs at 3.87 Å and none at 4.70 Å", "energy_meV_per_magnetic_atom": -50}, {"order": "spins opposed in half of the Co–Co pairs at 3.87 Å and half at 4.70 Å", "energy_meV_per_magnetic_atom": -27}, {"order": "parallel spins", "energy_meV_per_magnetic_atom": 0}]}, "ground_state": {"method": "r²SCAN+U", "program": "dft", "energy_above_hull_meV_per_atom": 0}, "notes_on_the_results": {"notes": ["By their coarse meshes of k-points, the list's energies can be several meV off.", "In a separate calculation of its elastic constants at 0 K, a strain lowered the structure's energy, so it came out mechanically unstable. These values are for it undistorted.", "Spins are opposed in all of the Co–Co pairs at 3.84 Å and in all at 4.69 Å. The spins form alternating (100) layers, 3.3 Å apart. The pairs that O bridges at over 140° are Co–O–Co at 3.84 Å (180°), all opposed.", "This is the lowest state found from ten collinear starts. The list's distances and energies, per Co, are from rougher runs with fewer k-points, on the structure relaxed from parallel spins. With the two compared states relaxed and with the full k-points, this state lies 55 meV per Co below parallel spins. The list leaves out further states, from −4.4 up.", "The electrons with a U may settle in several states, and this is the lowest that a search found in this cell."]}}